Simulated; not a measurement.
{"formula": "BaAg2GeTe3Se", "space_group": "P1", "property": "dielectric response", "method": {"name": "r²SCAN perturbation theory for the field, and r²SCAN+rVV10 finite displacements for the vibrations, at 0 K", "program": "dft", "known_error": "In our tests against measurements, in r²SCAN, electronic permittivities were typically 5% off (81 crystals)."}, "notes": ["The remaining notes are on the crystal's structure and ground state.", "The ground state's two gaps alone don't show whether spin–orbit coupling has inverted the bands.", "r²SCAN+rVV10 puts Cu's and Ag's filled d levels too high, so such a compound's gap is typically 0.6 to 1.1 eV too narrow, and can close."], "caution": "Some of these results are doubtful; see the notes after them.", "values": {"static_permittivity": null, "electronic_permittivity": null, "ionic_permittivity": null, "refractive_index": null, "principal_refractive_indices": null, "birefringence": null, "reflectance_below_the_gap": null, "electronic_polarisability_Å3_per_formula_unit": null, "static_permittivity_tensor": null, "electronic_permittivity_tensor": null, "born_charges_e": null, "infrared_active_frequencies_cm-1": null, "permittivity_that_each_adds": null, "other_optical_frequencies_cm-1": null, "highest_polar_longitudinal_frequency_cm-1": null}, "structure": {"cell": {"a": 6.825, "b": 6.756, "c": 6.933, "alpha": 111.45, "beta": 115.03, "gamma": 101.36}, "sites": [["Ag", "1a", 0, 0, 0], ["Ag", "1a", 0.3755, 0.3842, 0.0703], ["Ba", "1a", 0.1557, 0.6787, 0.5018], ["Ge", "1a", 0.675, 0.1543, 0.5048], ["Te", "1a", 0.0327, 0.5321, 0.8976], ["Te", "1a", 0.3056, 0.2029, 0.4971], ["Te", "1a", 0.6387, 0.13, 0.1082], ["Se", "1a", 0.7021, 0.8171, 0.5259]], "relaxed_in": "r²SCAN+rVV10", "starting_structure": "a calculated one from the Open Quantum Materials Database"}, "ground_state": {"method": "r²SCAN+rVV10", "program": "dft", "energy_above_hull_meV_per_atom": 30, "magnetic_order": "none"}, "notes_on_the_results": {"notes": ["The numbers that follow are only as calculated, and are too unsure to count as results. In r²SCAN+rVV10 the gap is only 0.08 eV, under our limit of 0.1 eV, below which the response to a field may not be converged.", "Electronic permittivity ε∞, with the ions held: principal values of 17.08, 22.31 and 24.17, with a mean of 21.19. Well below the gap and above the vibrations, the mean gives a refractive index of 4.603, and the birefringence is 0.784. The least direct gap is only 0.12 eV in r²SCAN+rVV10, whose gaps are usually too narrow, so the electronic permittivity and the figures that grow with it may be too large. In our tests r²SCAN's ε∞ was 7% above measurement in GaAs, but 29% in Cu₂O, whose band edge has d states.", "Born charges in e, as means over directions, with their range over an element's sites: Ag +1.06 to +1.10, Ba +2.79, Ge +2.44, Te −1.88 to −1.61, Se −2.14.", "Static permittivity, with the ions free and the cell held: principal values of 22.6, 29.5 and 33.7, with a mean of 28.6. Of the 7.41 that the ions add to the mean permittivity, 2.20 comes from the vibration at 16 cm⁻¹ (kinetic energy 67% Ag, 19% Te and 12% Ba) and 1.34 from that at 51 cm⁻¹ (56% Ag, 25% Te and 14% Ba). The polar vibrations' mean frequency, weighted by what each adds and taken over inverse squares, is 27 cm⁻¹.", "Optical vibrations at Γ, without the longitudinal shift, run from 16 to 260 cm⁻¹, and number 21. The lowest optical vibration's kinetic energy is 67% Ag, 19% Te and 12% Ba, and the highest one's 58% Ge and 39% Se. With the field that a long polar wave brings, the highest frequency in any direction is 263 cm⁻¹.", "The lowest frequency is too near zero to tell whether the crystal would distort, since for such a vibration a real one under 20 cm⁻¹ can't be told from an imaginary one.", "Spin–orbit coupling may invert the bands, and these values, which leave it out, could then be far off."]}, "run_times": {"this_property": ["r²SCAN+rVV10 finite-difference Γ-point phonons with their ground state, 2 runs (8 atoms): 4.8 min (180 k-points) and 16 min (648 k-points) on 16 vCPUs (AMD EPYC).", "r²SCAN DFPT permittivity and Born charges with their ground state (8 atoms, 180 k-points, 648-point k-mesh for the density and further k-points of its own for the field's response): 5.2 min on 16 vCPUs (AMD EPYC).", "Together these used 7.0 vCPU-hours."]}}